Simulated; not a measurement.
{"formula": "CsNaTiS3", "space_group": "C2/c", "property": "band gap", "method": {"name": "HSE06, without phonons or spin–orbit coupling, but for the values that name the coupling", "program": "dft", "known_error": "In our tests on 150 semiconductors to which it gave 1 to 4 eV, HSE06 missed the measured gap by 0.3 eV on average, and was up to about 1 eV too narrow in ionic ones."}, "values": {"band_gap_eV": 2.33, "gap_type": "direct", "valence_top_at": "Γ", "conduction_bottom_at": "Γ", "least_direct_gap_eV": 2.33, "band_gap_with_spin_orbit_eV": 2.33}, "structure": {"cell": {"a": 7.133, "b": 13.067, "c": 6.745, "beta": 95.74}, "sites": [["Cs", "4e", 0, 0.2389, 0.25], ["Na", "4e", 0, 0.9273, 0.25], ["Ti", "4e", 0, 0.5509, 0.25], ["S", "4e", 0, 0.7187, 0.25], ["S", "8f", 0.2218, 0.479, 0.4977]], "relaxed_in": "r²SCAN+rVV10", "starting_structure": "a calculated one, made by putting other elements into a structure from the Materials Project or the Crystallography Open Database and relaxing it with the learned potential PET-OMat"}, "ground_state": {"method": "r²SCAN+rVV10", "program": "dft", "energy_above_hull_meV_per_atom": 4, "band_gap_eV": 1.59, "magnetic_order": "none"}, "notes_on_the_results": {"notes": ["Spin–orbit coupling doesn't change the gap in r²SCAN on this structure, and so is taken not to change HSE06's."]}, "run_times": {"this_property": ["HSE06 single point with band energies (12 atoms, 32 k-points, bands at 5 k-points): 16 s on 16 vCPUs (AMD EPYC).", "r²SCAN single point, 2 runs (12 atoms): 6 s (32 k-points) and 14 s (128 k-points) on 4 vCPUs (AMD EPYC).", "r²SCAN single point with band energies (12 atoms, 32 k-points, bands at 78 k-points): 8 s on 16 vCPUs (AMD EPYC).", "r²SCAN single point with band energies, 3 runs (12 atoms, 32 k-points): from 6 s (bands at 8 k-points) to 8 s (bands at 26 k-points) on 4 vCPUs (AMD EPYC), summing to 20 s.", "r²SCAN+SOC single point with band energies (12 atoms, 32 k-points, with a search for the band edges over many further k-points): 12 s on 16 vCPUs (Intel Xeon).", "Together these used 12 vCPU-minutes.", "Of these, the runs added for a study of the band edges with spin–orbit coupling (methods run: r²SCAN, r²SCAN+SOC) used 8.0 vCPU-minutes.", "A calculation may also rest on runs that weren't added for it."]}}